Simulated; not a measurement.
{"formula": "La2Au5Zn5", "space_group": "Pmmm", "property": "Bader charges", "method": {"name": "r²SCAN, with Bader's analysis of the density", "program": "our DFT code", "known_error": "In our tests on over 100 crystals, our DFT code's and VASP's mean charges of an element differed by 0.01 e in the median, and by about 0.3 e at most, in perchlorates, where our DFT code's match a calculation with all the electrons."}, "notes": ["Sites are numbered by element in the order of the structure's list, and are given only where an element's atoms differ by 0.05 e or more.", "A Bader charge is not an oxidation state: in a salt it's usually smaller, and in an alloy it also counts how the atoms share the space.", "Our own script averages the atoms' charges, and gives any maximum of the density on a bond between two like atoms of a non-metal or metalloid to those atoms.", "Electrons between the atoms, as in an electride, count as an atom's unless the density has a maximum there.", "The values leave out spin–orbit coupling."], "values": {"mean_charges_e": {"La": 1.6, "Au": -0.8, "Zn": 0.16}, "charges_of_unlike_sites_e": {"La1": 1.56, "La2": 1.63, "Au1": -0.73, "Au2": -0.74, "Au3": -0.9, "Zn1": 0.06, "Zn2": 0.19}, "mean_basin_volumes_Å3": {"La": 22.4, "Au": 22.2, "Zn": 15.6}}, "structure": {"cell": {"a": 4.459, "b": 5.412, "c": 9.679}, "sites": [["La", "1a", 0, 0, 0], ["La", "1g", 0, 0.5, 0.5], ["Au", "1d", 0.5, 0, 0.5], ["Au", "2q", 0, 0, 0.3186], ["Au", "2r", 0, 0.5, 0.1666], ["Zn", "1f", 0.5, 0.5, 0], ["Zn", "4v", 0.5, 0.2517, 0.2493]], "relaxed_in": "r²SCAN", "starting_structure": "a calculated one from the Alexandria database"}, "ground_state": {"method": "r²SCAN", "program": "our DFT code", "energy_above_hull_meV_per_atom": 30, "magnetic_order": "none"}, "run_times": {"this_property": ["Our DFT code, r²SCAN single point with Bader charges (12 atoms, 392 k-points): 20 s on 16 vCPUs (AMD EPYC)."]}}